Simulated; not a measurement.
{"formula": "Tl2TiS4", "space_group": "Pbca", "property": "relaxed structure and formation energy", "method": {"name": "r²SCAN+rVV10", "program": "our DFT code"}, "notes": ["The values with spin–orbit coupling rest on a further run, with no atom moved. All the others leave it out. In our tests on six compounds, our DFT code and VASP differed by 0.01 eV per atom on average in the coupling's effect on the formation energy.", "The hull is built from a list of measured and predicted phases of these elements, in the same method. Most of those were relaxed by a learned potential and then loosely by DFT, which in a few left the potential's cell as it was.", "In our tests the cohesive energies of 22 transition metals missed by 0.4 eV per atom on average, and a compound carries its elements' errors in proportion.", "Without spin–orbit coupling, which lowers free atoms of Tl, Pb, Bi and Po, the cohesive energy is too high.", "A label such as Tl1 counts that element's sites, in the structure's order.", "The formation energy is relative to hcp Tl, ω-Ti (lower in r²SCAN+rVV10 than its usual form) and orthorhombic S₈.", "Our list of phases has no other structure of this formula, so none was compared.", "The gap in r²SCAN+rVV10 is typically 20 to 30% too narrow, by our tests."], "values": {"formation_energy_eV_per_atom": -0.871, "energy_above_hull_meV_per_atom": 0, "cohesive_energy_eV_per_atom": 4.0, "band_gap_eV": 1.42, "gap_is_direct": false, "least_direct_gap_eV": 1.45, "density_g_per_cm3": 5.82, "volume_Å3_per_atom": 23.84, "magnetic_order": "none", "formation_energy_with_spin_orbit_eV_per_atom": -0.827, "band_gap_with_spin_orbit_eV": 1.39, "least_direct_gap_with_spin_orbit_eV": 1.42, "dimensions_of_bonding": 3, "is_polar": false, "nearest_neighbours_Å": {"S–S": 2.08, "Ti–S": 2.35, "Tl–S": 3.05}, "neighbours": {"Tl1": "8 S at 3.06 to 3.47 Å [1 more S at 3.82 Å]", "Tl2": "7 S at 3.05 to 3.47 Å and 3 Tl (2 at 3.77 and 1 at 3.82 Å) [1 more S at 3.85 Å]", "Ti": "6 S at 2.35 to 2.49 Å", "S1": "1 S at 2.08 Å, 1 Ti at 2.49 Å (S–S–Ti 63°) and 5 Tl at 3.23 to 3.47 Å", "S2": "1 S at 2.08 Å, 1 Ti at 2.43 Å (S–S–Ti 66°) and 4 Tl at 3.16 to 3.47 Å", "S3 and S4": "2 Ti at 2.35 to 2.47 Å (93 to 94° apart) and 3 Tl at 3.05 to 3.29 Å"}, "shortest_distances_of_other_pairs_Å": {"Ti–Ti": 3.49, "Tl–Ti": 3.98}, "lowest_mixture_of_other_formulas": [{"formula": "Tl4TiS4", "space_group": "P2_1/c", "share_of_atoms": 0.482, "formation_energy_eV_per_atom": -0.832, "structure_is_from": "the Materials Project"}, {"formula": "Tl4Ti3S14", "space_group": "C2/c", "share_of_atoms": 0.375, "formation_energy_eV_per_atom": -0.813, "structure_is_by_analogy": true}, {"formula": "TiS3", "space_group": "P2_1/m", "share_of_atoms": 0.143, "formation_energy_eV_per_atom": -1.161, "structure_is_from": "the Materials Project"}], "energy_above_that_mixture_meV_per_atom": 0}, "structure": {"cell": {"a": 6.404, "b": 21.971, "c": 9.49}, "sites": [["Tl", "8c", 0.0649, 0.196, 0.07], ["Tl", "8c", 0.1746, 0.5401, 0.3547], ["Ti", "8c", 0.0274, 0.1294, 0.677], ["S", "8c", 0.0554, 0.1622, 0.427], ["S", "8c", 0.1161, 0.5833, 0.0342], ["S", "8c", 0.1586, 0.5638, 0.6734], ["S", "8c", 0.2366, 0.7026, 0.7765]], "relaxed_in": "r²SCAN+rVV10", "before_relaxation": {"source": "a calculated one from the Materials Project", "space_group": "Pbca", "cell": {"a": 6.493, "b": 23.115, "c": 9.588}, "sites": [["Tl", "8c", 0.1032, 0.2007, 0.069], ["Tl", "8c", 0.1739, 0.5397, 0.3621], ["Ti", "8c", 0.0369, 0.127, 0.6777], ["S", "8c", 0.0799, 0.1608, 0.4336], ["S", "8c", 0.1044, 0.5879, 0.0382], ["S", "8c", 0.1617, 0.5619, 0.684], ["S", "8c", 0.2207, 0.6974, 0.7703]]}}, "notes_on_the_results": {"notes": ["DFT reaches this structure both by itself and after a learned potential has taken the relaxation's first steps. No distortion of lower symmetry was looked for, except any that an order of spins or orbitals brings, so the crystal may be unstable against one.", "Through its 8 S, Tl1 shares faces with 4 Tl and 2 Ti, edges with 4 Tl, and corners with 5 Tl and 5 Ti. Through its 7 S, Tl2 shares a face with 1 Ti, edges with 8 Tl and 2 Ti, and corners with 3 Tl and 3 Ti. Through its 6 S, Ti shares faces with 3 Tl, edges with 2 Tl and 2 Ti, and corners with 8 Tl.", "The relaxed crystal is itself among the listed phases, one from the Materials Project, and the Materials Project or the COD lists a sample in its space group.", "No moments survive from a start with parallel spins.", "The band gap is indirect, from the zone-boundary point k = (0, 0, 0.5) to a point near k = (0, 0.23, 0). The least direct gap lies at a point near k = (0, 0.23, 0). Here k is in the reciprocal axes of the conventional cell."], "on_the_method": {"known_error": "On compounds with a large volume per atom in our tests, it missed measured formation enthalpies by 0.06 eV per atom and volumes by 1.7% on average. Its competing phases and elements may have used any of our builds. Put on one zero, their energies agreed within 0.13 meV per atom in nine of ten, but about one magnetic run in fifty ended in another state."}}, "run_times": {"relaxation_and_ground_state": ["The learned potential PET-MAD, first guess at the structure, which DFT may not use (56 atoms): 18 s on 4 vCPUs (Intel Xeon).", "Our DFT code, r²SCAN+rVV10 single point, 3 runs (56 atoms): from 11 s (9 k-points) to 61 s (8 k-points, spin-polarised) on 16 vCPUs (Intel Xeon), summing to 93 s.", "Our DFT code, r²SCAN+rVV10 relaxation, 4 runs (56 atoms): from 25 s (9 k-points, 5 steps) to 73 s (32 k-points, 2 steps) on 16 vCPUs (Intel Xeon), summing to 3.5 min.", "Our DFT code, r²SCAN+rVV10 single point with band energies, 3 runs (56 atoms, 8 k-points): from 32 s (bands at 14 k-points) to 79 s (bands at 34 k-points) on 16 vCPUs (Intel Xeon), summing to 3.0 min.", "Our DFT code, r²SCAN+rVV10+SOC single point with band energies (56 atoms, 9 k-points, bands at 16 k-points): 3.5 min on 16 vCPUs (Intel Xeon).", "Together these used 3.1 vCPU-hours."]}}